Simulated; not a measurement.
{"formula": "LiClO4", "space_group": "Pnma", "property": "a structure, formation energy and energy above competing phases from up to four learned potentials", "method": {"name": "a look by learned potentials, starting from the crystal as relaxed in r²SCAN", "program": "UPET 0.3.1; MACE 0.3.16; ASE 3.30", "run_in": "the learned potential PET-MAD", "as_run": ["Learned potentials relaxed the crystal again, with its symmetry kept, so the structure and all values here come from their relaxations and not from DFT's. They give no moments and no gap. This is PET-MAD's structure."], "in_general": "Up to four learned potentials, and not DFT, relax the crystal, its elements and its likeliest competing phases: PET-MAD 1.6 and PET-OMATPES, which learned r²SCAN, and PET-OMat and MACE-MPA-0, which learned PBE. The first that suits it gives the values. None has dispersion or tells magnetic orders apart. For nine in ten dense, nonmagnetic crystals, volume was within 1% of r²SCAN's, and energy above competing phases within 25 meV per atom. ASE relaxes each structure, and our own scripts compare their energies. A gas is taken as a solid, with a fixed correction to r²SCAN's gas in the potentials that learned that functional."}, "notes": ["potential | learned from | space group | volume (Å³ per atom) | formation energy (eV per atom) | height above the lowest mixture (meV per atom) | height above the formula's lowest other listed structure (meV per atom)", "Fixed settings of the potentials' relaxations of a crystal and its competing phases, unless a run says otherwise: BFGS moves the atoms and the cell together, in steps of up to 0.15 Å, until the forces are under 0.003 eV/Å or ten energies in a row lie within 0.04 meV per atom. It stops after 300 steps, or fewer in a cell of over 20 atoms, and has then settled only if its energy moved by under 2 meV per atom in the last fifth of those steps."], "caution": "Some of these results are doubtful; see the notes after them.", "values": {"volume_in_a_learned_potential_at_its_own_relaxed_structure_in_Å³_per_atom": 11.7, "formation_energy_in_a_learned_potential_at_its_own_relaxed_structures_in_eV_per_atom": -0.643, "energy_above_competing_phases_in_a_learned_potential_at_its_own_relaxed_structures_in_meV_per_atom": 68}, "structure": {"cell": {"a": 8.653, "b": 6.776, "c": 4.826}, "sites": [["Li", "4a", 0, 0, 0], ["Cl", "4c", 0.1823, 0.25, 0.4642], ["O", "4c", 0.1301, 0.25, 0.7487], ["O", "4c", 0.3508, 0.25, 0.4545], ["O", "8d", 0.128, 0.0746, 0.3274]], "relaxed_in": "r²SCAN", "starting_structure": "a measured one from the Crystallography Open Database"}, "notes_on_the_results": {"notes": ["Learned potentials relaxed the crystal again, with its symmetry kept, so the structure and all values here come from their relaxations and not from DFT's. They give no moments and no gap. This is PET-MAD's structure.", "Relaxed LiClO₄: space group Pnma, 24 atoms in the primitive cell, 11.70 Å³ per atom, 2.52 g/cm³", "{\"group\": \"Pnma\", \"cell\": {\"a\": 8.607, \"b\": 6.753, \"c\": 4.831}, \"sites\": [[\"Li\", \"4a\", 0, 0, 0], [\"Cl\", \"4c\", 0.1822, 0.25, 0.4644], [\"O\", \"4c\", 0.1307, 0.25, 0.7495], [\"O\", \"4c\", 0.3518, 0.25, 0.4524], [\"O\", \"8d\", 0.127, 0.0737, 0.3286]]}", "Neighbours: Li has 6 O (2 at 1.99, 2 at 2.13 and 2 at 2.36 Å) [LiO₆ octahedron, uneven bonds, angles 77 to 103°]. Cl has 4 O (2 at 1.44, 1 at 1.45 and 1 at 1.46 Å). O1 has 1 Cl at 1.45 Å and 2 Li at 2.36 Å. O2 has 1 Cl at 1.46 Å and 2 Li at 2.13 Å. O3 has 1 Cl at 1.44 Å and 1 Li at 1.99 Å. The shortest Li–Li distance is 3.38 Å.", "PET-MAD | r²SCAN | Pnma | 11.70 | −0.643 | 68 | −20", "PET-OMATPES | r²SCAN | Pnma | 11.50 | −0.620 | 92 | −17", "PET-OMat | PBE | Pnma | 12.58 | −0.542 | 73 | −16", "MACE-MPA-0 | PBE | Pnma | 12.77 | −0.474 | 136 | −13", "Each potential's energies are on its own scale. It relaxed the elements too, and the listed phases that were likeliest to compete: 3 compounds of other formulas and one other structure of this formula. In PET-MAD the energy above these competing phases is 68 meV per atom, which is the height above the mixture.", "In PET-MAD and PET-OMATPES, the lowest mixture is 67% elemental O (based on a solid in space group C2/m) and 33% LiCl (from the Materials Project, space group Fm-3m), by atoms. In PET-OMat, it is 67% elemental O (based on a solid in space group C2/m) and 33% LiCl (from the Materials Project, space group P6_3mc), by atoms. In MACE-MPA-0, it is 67% elemental O (based on a solid in space group Cmmm, relaxed from C2/m) and 33% LiCl (from the Materials Project, space group P6_3mc), by atoms. In each potential, the formula's lowest other listed structure is LiClO₄ (structure by analogy, space group Cmcm).", "The two that learned PBE differ by over 40 meV per atom in a height, although their atoms are arranged alike, so at least one of them is far off here.", "Relaxing the crystal took 18 steps in PET-MAD, 22 steps in PET-OMATPES (from PET-MAD's result), 25 steps in PET-OMat and 31 steps in MACE-MPA-0."]}, "run_times": {"this_calculation": ["The learned potentials MACE-MPA-0, PET-MAD, PET-OMat and PET-OMATPES, relaxation in each, 10 runs: from 20 s (1 atom) to 70 s (24 atoms) on 4 vCPUs (AMD EPYC), summing to 6.8 min."]}}